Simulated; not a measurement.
{"formula": "TiSi2", "space_group": "Fddd", "property": "relaxed structure and ground state", "method": {"name": "LAK", "program": "VASP 6.6.1", "in_general": "The crystal is relaxed with density functional theory in VASP, a plane-wave PAW code, using LAK, a meta-GGA functional, with spin. DFT starts from a learned potential's guess (PET-MAD or PET-OMat) where that lies near the starting structure, and from the starting structure too where the guess goes far. A few collinear magnetic orders are tried wherever a moment survives, and the relaxation keeps the starting symmetry unless such an order lowers it. All this is at 0 K, for perfectly ordered crystals, without zero-point energy, spin–orbit coupling, a Hubbard U or long-range dispersion forces. VASP gives the energies, forces and stresses, and our own optimiser moves the atoms and the cell, with the stress corrected for the finite cutoff."}, "structure": {"origin_choice": 2, "cell": {"a": 4.795, "b": 8.244, "c": 8.551}, "sites": [["Ti", "8a", 0.125, 0.125, 0.125], ["Si", "16f", 0.125, 0.4636, 0.125]], "relaxed_in": "LAK", "starting_structure": "a measured one from the Crystallography Open Database", "before_relaxation": {"space_group": "Fddd", "origin_choice": 2, "cell": {"a": 4.8, "b": 8.268, "c": 8.552}, "sites": [["Ti", "8a", 0.125, 0.125, 0.125], ["Si", "16f", 0.125, 0.4617, 0.125]]}}, "values": {"volume_Å3_per_atom": 14.08, "density_g_per_cm3": 4.09, "formation_energy_eV_per_atom": -0.417, "band_gap_eV": 0.0, "magnetic_order": "none"}, "measured": ["Measured at an unlisted temperature: a = 4.800 Å, b = 8.268 Å and c = 8.552 Å (Materials Research Society Symposia Proceedings 646 N4.3.1, 2001; COD 1532210). The relaxed volume is 0.4% smaller. In the measured cell, the relaxed fractional coordinates put every atom within 0.02 Å of its measured place."], "notes_on_the_results": {"notes": ["Relaxed TiSi₂: space group Fddd, 6 atoms in the primitive cell, 14.08 Å³ per atom, 4.09 g/cm³", "Neighbours: Ti has 10 Si (4 at 2.56, 4 at 2.74 and 2 at 2.79 Å) and 4 Ti at 3.20 Å. Si has 5 Si (2 at 2.52, 1 at 2.66 and 2 at 2.81 Å) and 5 Ti (2 at 2.56, 2 at 2.74 and 1 at 2.79 Å).", "Formation energy: −0.417 eV per atom, from ω-Ti (space group P6/mmm, ferrimagnetic in LAK, unlike the real metal; LAK puts this form 16 meV per atom lower than hcp Ti) and Si (space group Fd-3m).", "Magnetism: no moments. No lower state came from starting with parallel spins.", "Band gap (LAK): none, so it is a metal. The density of states at the Fermi level, averaged over about 0.1 eV, is 0.35 per eV per atom."]}, "run_times": {"this_calculation": ["VASP, LAK single point, 4 runs (6 atoms): from 68 s (288 k-points, light settings) to 2.7 min (288 k-points, spin-polarised, light settings) on 4 vCPUs (AMD EPYC), summing to 7.2 min.", "The learned potential PET-OMat, finite-difference Hessian to precondition DFT's relaxation, 2 runs (6 atoms): 9 to 10 s each on 4 vCPUs.", "VASP, LAK relaxation (6 atoms, 240 k-points, 4 steps): 3.7 min on 4 vCPUs (AMD EPYC).", "VASP, LAK relaxation (6 atoms, 576 k-points, 3 steps): 2.0 min on 16 vCPUs (AMD EPYC).", "VASP, LAK single point with band energies (6 atoms, 8×8×8 k-mesh, bands at 223 k-points): 2.8 min on 16 vCPUs (AMD EPYC).", "Together these used 2.0 vCPU-hours."]}}